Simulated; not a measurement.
{"series": "surface segregation, as the crystal changes (dopant: As; its sublattice: anion sites; face: (10-10); cover: none)", "what_changes": "the crystal", "about": "These values are gathered from the members' own records, and the series may have further members that aren't given here. A pair of members is compared in the methods that have both. The methods disagree on it if two put it in opposite orders, each by more than any stated margin, and it's otherwise too close to tell if one is within that margin. Signs are counted likewise. A percentage is null where the mean size is within the margin. Agreement between methods doesn't show that they're right.", "quantities": [{"quantity": "the segregation energy from a deep layer to the lowest site in the outermost layer of the atoms that it replaces, with any cover left in place, in eV", "methods_and_checks": ["Plane-wave PAW DFT on slabs in the DFT code, with no zero-point terms. The structures were relaxed with r²SCAN+rVV10, and any other method is a single point on those. This sort of step missed our check against measurements. Against 6 measured segregation enthalpies on Si(001) and Ge(001), r²SCAN+rVV10 was off by 0.29 eV on average (53% of their mean size), and too low in 4. On the same structures the error was 0.30 eV (53%) in HSE06-D3(BJ), 0.26 eV (47%) in rev-vdW-DF2, 0.28 eV (51%) in RPBE. Of 9 differences over 0.3 eV between those cases, r²SCAN+rVV10 had the right sign in 8, and was off by 0.39 eV (72%) on average. The references are all one laboratory's, from growth that may not have reached equilibrium, and no compound was checked. RPBE has no dispersion term, so can put a state that dispersion binds, as it does a large adsorbed molecule, far too high. The methods' agreement is therefore also counted without it. "], "members": [{"member": "AlN", "r²SCAN+rVV10": -4.02, "HSE06-D3(BJ)": -3.81, "rev-vdW-DF2": -3.92, "RPBE": -4.07, "ωB97M-V": -4.0}, {"member": "GaN", "r²SCAN+rVV10": -3.1, "HSE06-D3(BJ)": -2.96, "rev-vdW-DF2": -3.11, "RPBE": -3.22, "ωB97M-V": -3.15}, {"member": "InN", "r²SCAN+rVV10": -2.16, "HSE06-D3(BJ)": -2.05, "rev-vdW-DF2": -2.16, "RPBE": -2.23}], "agreement": {"margin": 0.03, "all methods but RPBE": {"on_each_member's_sign": {"agree": 3, "disagree": 0}, "on_each_pair's_order": {"agree": 3, "disagree": 0}}, "all methods": {"on_each_member's_sign": {"agree": 3, "disagree": 0}, "on_each_pair's_order": {"agree": 3, "disagree": 0}}, "HSE06-D3(BJ) against r²SCAN+rVV10": {"on_each_member's_sign": {"agree": 3, "disagree": 0}, "on_each_pair's_order": {"agree": 3, "disagree": 0}, "mean_difference": 0.153, "mean_absolute_difference_as_percent_of_the_mean_size": 5.0, "mean_absolute_difference_in_changes_between_members_as_percent_of_their_mean_size": 5.4}, "rev-vdW-DF2 against r²SCAN+rVV10": {"on_each_member's_sign": {"agree": 3, "disagree": 0}, "on_each_pair's_order": {"agree": 3, "disagree": 0}, "mean_difference": 0.03, "mean_absolute_difference_as_percent_of_the_mean_size": 1.2, "mean_absolute_difference_in_changes_between_members_as_percent_of_their_mean_size": 5.9}, "ωB97M-V against r²SCAN+rVV10": {"on_each_member's_sign": {"agree": 2, "disagree": 0}, "on_each_pair's_order": {"agree": 1, "disagree": 0}, "mean_difference": -0.015, "mean_absolute_difference_as_percent_of_the_mean_size": 1.0, "mean_absolute_difference_in_changes_between_members_as_percent_of_their_mean_size": 7.6}, "RPBE against r²SCAN+rVV10": {"on_each_member's_sign": {"agree": 3, "disagree": 0}, "on_each_pair's_order": {"agree": 3, "disagree": 0}, "mean_difference": -0.08, "mean_absolute_difference_as_percent_of_the_mean_size": 2.6, "mean_absolute_difference_in_changes_between_members_as_percent_of_their_mean_size": 3.8}}}, {"quantity": "the segregation energy from a deep layer to the lowest site in the second outermost layer of the atoms that it replaces, with any cover left in place, in eV", "methods_and_checks": ["Plane-wave PAW DFT on slabs in the DFT code, with no zero-point terms. The structures were relaxed with r²SCAN+rVV10, and any other method is a single point on those. This sort of step missed our check against measurements. Against 6 measured segregation enthalpies on Si(001) and Ge(001), r²SCAN+rVV10 was off by 0.29 eV on average (53% of their mean size), and too low in 4. On the same structures the error was 0.30 eV (53%) in HSE06-D3(BJ), 0.26 eV (47%) in rev-vdW-DF2, 0.28 eV (51%) in RPBE. Of 9 differences over 0.3 eV between those cases, r²SCAN+rVV10 had the right sign in 8, and was off by 0.39 eV (72%) on average. The references are all one laboratory's, from growth that may not have reached equilibrium, and no compound was checked. RPBE has no dispersion term, so can put a state that dispersion binds, as it does a large adsorbed molecule, far too high. The methods' agreement is therefore also counted without it. "], "members": [{"member": "AlN", "r²SCAN+rVV10": -1.44, "HSE06-D3(BJ)": -1.3, "rev-vdW-DF2": -1.38, "RPBE": -1.44, "ωB97M-V": -1.32}, {"member": "GaN", "r²SCAN+rVV10": -0.91, "HSE06-D3(BJ)": -0.78, "rev-vdW-DF2": -0.84, "RPBE": -0.82, "ωB97M-V": -0.82}, {"member": "InN", "r²SCAN+rVV10": -0.52, "HSE06-D3(BJ)": -0.4, "rev-vdW-DF2": -0.5, "RPBE": -0.5}], "agreement": {"margin": 0.03, "all methods but RPBE": {"on_each_member's_sign": {"agree": 3, "disagree": 0}, "on_each_pair's_order": {"agree": 3, "disagree": 0}}, "all methods": {"on_each_member's_sign": {"agree": 3, "disagree": 0}, "on_each_pair's_order": {"agree": 3, "disagree": 0}}, "HSE06-D3(BJ) against r²SCAN+rVV10": {"on_each_member's_sign": {"agree": 3, "disagree": 0}, "on_each_pair's_order": {"agree": 3, "disagree": 0}, "mean_difference": 0.13, "mean_absolute_difference_as_percent_of_the_mean_size": 13.6, "mean_absolute_difference_in_changes_between_members_as_percent_of_their_mean_size": 2.2}, "rev-vdW-DF2 against r²SCAN+rVV10": {"on_each_member's_sign": {"agree": 3, "disagree": 0}, "on_each_pair's_order": {"agree": 3, "disagree": 0}, "mean_difference": 0.05, "mean_absolute_difference_as_percent_of_the_mean_size": 5.2, "mean_absolute_difference_in_changes_between_members_as_percent_of_their_mean_size": 5.4}, "ωB97M-V against r²SCAN+rVV10": {"on_each_member's_sign": {"agree": 2, "disagree": 0}, "on_each_pair's_order": {"agree": 1, "disagree": 0}, "mean_difference": 0.105, "mean_absolute_difference_as_percent_of_the_mean_size": 8.9, "mean_absolute_difference_in_changes_between_members_as_percent_of_their_mean_size": 5.7}, "RPBE against r²SCAN+rVV10": {"on_each_member's_sign": {"agree": 3, "disagree": 0}, "on_each_pair's_order": {"agree": 3, "disagree": 0}, "mean_difference": 0.0367, "mean_absolute_difference_as_percent_of_the_mean_size": 3.8, "mean_absolute_difference_in_changes_between_members_as_percent_of_their_mean_size": 9.8}}}]}